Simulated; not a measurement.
{"formula": "YI2", "space_group": "R3m", "property": "effective masses", "method": {"name": "r²SCAN+rVV10 without spin–orbit coupling or phonons, as the bare bands' conductivity masses, averaged over each edge's carriers at 300 K", "program": "The DFT code and BoltzTraP2 26.3.1", "known_error": "We have no test on magnets, whose masses depend strongly on the functional."}, "notes": ["A carrier's mass is the harmonic mean over directions.", "The distance to the next band is the least at one k-point, among the states within 0.1 eV of the edge.", "The masses are averaged over magnetic domains.", "Spin–orbit coupling on its heavy atoms can change the masses markedly.", "The moments are held in their order, which a real crystal may have lost at 300 K. Another order, even of nearly the same energy, can halve or double a heavy mass.", "The magnetic cell is 4 times as large as the crystal's primitive cell. That folds the bands, so the next band can be the same one, brought from another wavevector.", "The remaining notes are on the crystal's structure and ground state.", "Without a U, the gap in r²SCAN+rVV10 of a compound with moments on an open d shell can be several times too narrow.", "r²SCAN+rVV10 can choose the wrong magnetic order, or give one to a crystal that really has none."], "caution": "The crystal's structure or ground state is in some doubt; see the notes after the results.", "values": {"electron_mass_mₑ": 2.9, "electron_masses_by_direction_mₑ": {"in the ab plane": 2.0, "along c": 37}, "electron_density_of_states_mass_mₑ": 7.9, "effective_density_of_conduction_states_at_300_K_per_cm3": 5.6e+20, "distance_to_the_next_conduction_band_of_its_spin_eV": 0.04, "hole_mass_mₑ": 2.9, "hole_masses_by_direction_mₑ": {"in the ab plane": 2.9, "along c": 2.9}, "hole_density_of_states_mass_mₑ": 3.5, "effective_density_of_valence_states_at_300_K_per_cm3": 1.7e+20, "distance_to_the_next_valence_band_of_its_spin_eV": 0.16}, "structure": {"cell": {"a": 4.061, "c": 22.606}, "sites": [["Y", "3a", 0, 0, 0], ["I", "3a", 0, 0, 0.2438], ["I", "3a", 0, 0, 0.423]], "relaxed_in": "r²SCAN+rVV10", "starting_structure": "a calculated one from the Alexandria database"}, "ground_state": {"method": "r²SCAN+rVV10", "program": "dft", "energy_above_hull_meV_per_atom": 0, "magnetic_order": "antiferromagnetic"}, "notes_on_the_results": {"notes": ["The remaining notes are on the crystal's structure and ground state.", "In its magnetic order, a distortion shifts atoms by up to 0.01 Å, which is averaged out in the structure that is given."]}, "run_times": {"this_property": ["r²SCAN+rVV10 single point with band energies, 6 runs (12 atoms, 512 k-points, spin-polarised): from 96 s (bands at 36 k-points) to 4.7 min (bands at 320 k-points) on 16 vCPUs (Intel Xeon), summing to 18 min.", "BoltzTraP2, band interpolation and Boltzmann transport (12 atoms, 8 bands, 524 irreducible k-points): 4 s on 4 vCPUs (AMD EPYC).", "Together these used 4.9 vCPU-hours."]}}